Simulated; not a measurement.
{"material": "amorphous SiO₂/largely crystalline HfO₂ with an oxide layer of 75% Ag and 25% Be", "family": "dipole layers between amorphous silica and largely crystalline hafnia", "design": {"dopant": "Be", "codopant": "Ag", "share": 75}, "added_cations_1e14_per_cm2": {"Ag": 5.44, "Be": 1.81}, "method": "Learned potentials made this structure. NEP89 quenched the two films, and PET-MAD relaxed them, and then, with every mass set to 25 u, melted the middle of the stack at 5000 K, held it at 3200 K for 4.5 ps, cooled it to 1400 K in 9 ps and then to 100 K, and relaxed it. r²SCAN at 500 eV (PAW, Γ point, dipole correction) then relaxed it for up to 12 steps, towards 0.12 eV/Å. Atoms tagged 0 stayed where the potentials put them, and those tagged 2 moved as one body. The undoped stacks' and crystalline oxides' values were calculated beforehand in the DFT code, with the same PAW files. A threshold shift is the vacuum step of a blank, which is the same stack with a layer of HfO₂, less this stack's.", "check_against_measurements": "This method missed its check: for six elements, differences between mean shifts were 0.32 V off, where 0.25 was allowed and predicting no change gives 0.44. That supports a large change's direction, and not its size. The other quantities are unchecked. No measured shift was compared for Ag. No measured shift was compared for Be.", "limits": "There is no silicon channel, gate metal or fixed charge, and the layer was put at the interface by hand. The potentials have no explicit long-range electrostatics. PET-MAD's energies favour large dipoles more than r²SCAN's do, so it probably exaggerates differences between layers. The slab's free faces can set its gap. The melt's height is fixed by an assumed volume for each oxide, which the added thickness mostly repeats.", "note": "This is one small glass. Its step scatters from glass to glass by 0.6 to 1.2 V, depending on the layer, so only the mean of many is a prediction. A state's shares are as the DFT code divides it among the atoms, and another division would give other shares.", "zero_of_the_shifts": "The blank only adds HfO₂ to HfO₂, which should shift nothing, yet its vacuum step lies 0.26 ± 0.05 V from that of the stack with no layer, for an unknown cause. So the zero of these shifts is unsure by about that much, and those from the blank were mostly more negative than the measured ones.", "threshold_shift_of_all_cells_V": {"mean": -0.872, "standard_error": 0.078, "cells": 122, "mean_from_the_stack_with_no_layer": -0.612}, "r2SCAN": {"vacuum_step_hafnia_less_silica_eV": -1.982, "slab_gap_eV": 1.558, "highest_filled_state_shares": {"O": 0.55, "Si": 0.03, "Hf": 0.0, "Ag": 0.42, "Be": 0.0}, "lowest_empty_state_shares": {"O": 0.42, "Si": 0.03, "Hf": 0.12, "Ag": 0.42, "Be": 0.01}, "threshold_shift_V": 0.488, "largest_force_left_eV_per_angstrom": 0.104, "dopants": {"Ag": {"effective_coordination_number": 2.63, "oxygen_bond_angstrom": 2.262, "share_of_its_oxygens_on_Si": 0.75, "share_of_its_oxygens_on_Hf": 0.42}, "Be": {"effective_coordination_number": 2.9, "oxygen_bond_angstrom": 1.548, "share_of_its_oxygens_on_Si": 0.4, "share_of_its_oxygens_on_Hf": 0.6}}, "Si_O_Si_bridges": 43, "oxygens_on_one_Si": 10, "O_O_bonds": 0}, "HSE06_on_that_structure": {"vacuum_step_hafnia_less_silica_eV": -2.088, "slab_gap_eV": 2.688}, "structure_from_the_learned_potentials": {"cell_angstrom": [10.5, 10.5, 28.0], "elements": "O Si Si O O Si Si O O Si O O Si O O O O O Si O O O O O O O O O Si O O Si O O O Si Si O O O Si O O O Si O O Si O O Si Si Si O Si O O O O Si O O Si Si Si O Si Si O O O O Hf Hf O Hf Hf O O O Hf Hf O O O O O O O O O O Hf O O O Hf Hf Hf O O O O O O Hf O Hf O O O O O O O O O Hf Hf Hf O O O Hf O O O Hf O O Hf Hf Hf O O Hf O O Hf O O Hf O Hf Ag Be Ag O O Ag O Ag O Ag Be O Ag", "tags": "1000101111101001001100001010101011101111000010000101110001101010001001101211121122121222121222211212211122211212112222212111111212112122221111221111111111111", "positions_angstrom": [[10.299, 0.204, 9.597], [2.773, 7.508, 5.921], [5.548, 6.995, 6.725], [3.584, 1.217, 7.666], [3.726, 3.042, 9.411], [3.217, 6.475, 8.431], [10.417, 5.025, 10.442], [3.207, 3.126, 14.161], [3.425, 0.328, 10.199], [3.964, 10.316, 11.669], [8.27, 2.498, 9.023], [2.497, 7.604, 7.52], [2.729, 1.586, 14.08], [8.548, 8.969, 5.763], [0.393, 4.509, 6.499], [9.33, 8.821, 11.819], [6.854, 7.806, 7.237], [10.115, 5.268, 8.862], [3.978, 1.474, 9.197], [3.688, 8.749, 11.872], [9.142, 8.653, 8.333], [6.147, 5.694, 5.963], [2.276, 0.732, 5.533], [8.913, 0.657, 7.3], [1.492, 4.62, 10.751], [10.33, 0.14, 5.155], [1.092, 1.648, 14.004], [8.212, 4.478, 7.207], [8.104, 4.603, 15.56], [4.796, 1.503, 5.383], [9.307, 3.92, 10.958], [2.027, 4.667, 6.453], [2.764, 6.778, 9.925], [8.029, 3.18, 14.847], [5.549, 1.649, 9.73], [0.05, 9.358, 8.753], [5.15, 3.93, 9.445], [3.339, 0.788, 12.775], [5.628, 10.426, 11.683], [1.247, 8.057, 12.458], [6.69, 4.342, 6.664], [7.545, 0.778, 5.039], [4.416, 7.71, 5.768], [2.776, 3.269, 6.043], [6.545, 0.838, 10.737], [5.593, 3.934, 7.806], [2.401, 5.958, 5.485], [9.656, 5.201, 7.315], [9.346, 6.672, 6.704], [7.503, 1.94, 11.457], [8.824, 0.057, 5.768], [2.894, 5.483, 10.896], [0.065, 7.936, 11.327], [0.644, 8.264, 9.824], [1.202, 10.078, 5.861], [2.55, 5.073, 7.941], [4.798, 6.534, 8.085], [10.1, 6.36, 11.278], [4.384, 5.021, 10.421], [6.364, 1.635, 5.796], [6.618, 4.077, 10.224], [6.475, 1.238, 7.379], [7.958, 3.186, 10.454], [3.366, 1.736, 6.15], [7.773, 1.135, 8.362], [0.888, 9.844, 7.451], [2.793, 7.693, 12.751], [8.456, 7.984, 7.029], [6.737, 3.186, 5.551], [3.044, 6.11, 12.374], [7.405, 0.058, 9.579], [1.851, 8.677, 5.267], [4.574, 3.141, 18.827], [4.585, 2.157, 22.535], [1.194, 4.52, 17.276], [8.049, 3.13, 18.848], [1.103, 8.44, 18.843], [2.834, 1.008, 22.959], [1.154, 7.005, 17.24], [4.705, 1.772, 17.301], [2.832, 10.074, 21.431], [6.337, 10.073, 21.43], [9.55, 5.337, 15.499], [4.584, 3.41, 20.953], [3.213, 7.783, 14.286], [6.336, 8.7, 22.9], [9.835, 8.699, 22.911], [8.095, 8.662, 20.948], [2.777, 2.037, 18.882], [2.832, 6.261, 22.96], [6.307, 9.786, 19.343], [4.584, 0.685, 21.144], [9.832, 4.819, 21.436], [8.084, 5.938, 21.14], [6.335, 1.008, 22.958], [2.834, 9.807, 19.203], [8.109, 8.35, 18.844], [4.584, 7.407, 22.532], [2.854, 5.819, 17.734], [1.076, 8.661, 20.948], [8.087, 3.412, 20.951], [9.846, 9.782, 19.288], [6.298, 7.299, 19.07], [9.802, 2.006, 18.899], [1.083, 0.689, 21.143], [2.831, 4.821, 21.438], [4.583, 5.935, 21.145], [1.065, 3.133, 18.732], [6.368, 4.557, 19.243], [6.336, 3.449, 22.906], [6.688, 5.452, 15.424], [8.086, 0.688, 21.14], [4.544, 7.005, 17.255], [8.098, 6.895, 17.371], [1.083, 3.41, 20.956], [2.83, 8.701, 22.9], [6.334, 6.26, 22.958], [8.086, 2.155, 22.533], [6.334, 4.822, 21.435], [6.279, 5.862, 17.628], [4.585, 8.66, 20.948], [6.357, 2.003, 19.19], [2.834, 7.255, 19.141], [6.29, 0.524, 17.769], [8.015, 4.393, 17.244], [9.825, 4.544, 19.183], [8.027, 9.776, 17.397], [8.086, 7.407, 22.531], [9.566, 0.98, 15.542], [9.83, 3.447, 22.909], [9.776, 0.471, 17.553], [2.941, 0.594, 17.388], [1.081, 7.408, 22.532], [2.813, 4.535, 19.308], [9.831, 6.256, 22.96], [9.834, 10.069, 21.433], [9.834, 1.004, 22.961], [1.082, 5.936, 21.144], [4.554, 8.429, 18.834], [4.658, 9.776, 17.328], [3.056, 0.673, 15.386], [9.936, 5.862, 17.544], [2.834, 3.45, 22.911], [1.083, 2.154, 22.538], [1.268, 4.236, 14.776], [0.478, 1.546, 15.39], [10.295, 0.433, 11.75], [4.537, 4.534, 17.369], [7.863, 1.783, 17.148], [1.862, 8.797, 15.545], [1.033, 1.792, 16.943], [5.044, 6.814, 14.745], [1.002, 9.789, 17.292], [7.74, 8.311, 10.396], [8.406, 1.965, 15.659], [9.898, 7.289, 19.048], [5.028, 3.992, 14.782]]}, "structure_after_r2SCAN": {"cell_angstrom": [10.5, 10.5, 28.0], "elements": "O Si Si O O Si Si O O Si O O Si O O O O O Si O O O O O O O O O Si O O Si O O O Si Si O O O Si O O O Si O O Si O O Si Si Si O Si O O O O Si O O Si Si Si O Si Si O O O O Hf Hf O Hf Hf O O O Hf Hf O O O O O O O O O O Hf O O O Hf Hf Hf O O O O O O Hf O Hf O O O O O O O O O Hf Hf Hf O O O Hf O O O Hf O O Hf Hf Hf O O Hf O O Hf O O Hf O Hf Ag Be Ag O O Ag O Ag O Ag Be O Ag", "tags": "1000101111101001001100001010101011101111000010000101110001101010001001101211121122121222121222211212211122211212112222212111111212112122221111221111111111111", "positions_angstrom": [[10.184, 0.156, 9.616], [2.773, 7.508, 5.921], [5.548, 6.995, 6.725], [3.584, 1.217, 7.666], [3.601, 3.157, 9.247], [3.217, 6.475, 8.431], [10.504, 5.013, 10.423], [2.608, 2.814, 14.189], [3.437, 0.391, 10.134], [3.914, 10.326, 11.595], [8.312, 2.48, 9.028], [2.497, 7.604, 7.52], [2.282, 1.249, 13.969], [8.548, 8.969, 5.763], [0.393, 4.509, 6.499], [9.422, 8.749, 11.908], [6.854, 7.806, 7.237], [10.115, 5.268, 8.862], [3.87, 1.605, 9.173], [3.804, 8.728, 11.694], [9.142, 8.653, 8.333], [6.147, 5.694, 5.963], [2.276, 0.732, 5.533], [8.913, 0.657, 7.3], [1.557, 4.542, 10.748], [10.33, 0.14, 5.155], [0.645, 1.213, 13.798], [8.212, 4.478, 7.207], [7.664, 3.995, 15.322], [4.796, 1.503, 5.383], [9.383, 3.93, 10.958], [2.027, 4.667, 6.453], [2.881, 6.673, 9.962], [7.612, 2.574, 14.619], [5.454, 1.974, 9.808], [0.05, 9.358, 8.753], [5.205, 3.835, 9.467], [3.08, 0.642, 12.686], [5.527, 10.68, 11.729], [1.373, 8.109, 12.417], [6.69, 4.342, 6.664], [7.545, 0.778, 5.039], [4.416, 7.71, 5.768], [2.776, 3.269, 6.043], [6.466, 1.046, 10.768], [5.593, 3.934, 7.806], [2.401, 5.958, 5.485], [9.656, 5.201, 7.315], [9.346, 6.672, 6.704], [7.48, 2.089, 11.455], [8.824, 0.057, 5.768], [2.973, 5.372, 10.932], [0.148, 7.935, 11.325], [0.701, 8.274, 9.806], [1.202, 10.078, 5.861], [2.55, 5.073, 7.941], [4.798, 6.534, 8.085], [10.278, 6.338, 11.288], [4.462, 4.791, 10.635], [6.364, 1.635, 5.796], [6.739, 4.207, 10.108], [6.475, 1.238, 7.379], [8.017, 3.271, 10.409], [3.366, 1.736, 6.15], [7.773, 1.135, 8.362], [0.888, 9.844, 7.451], [2.919, 7.715, 12.645], [8.456, 7.984, 7.029], [6.737, 3.186, 5.551], [3.083, 6.094, 12.384], [7.203, 0.175, 9.599], [1.851, 8.677, 5.267], [4.11, 2.518, 18.589], [4.114, 1.507, 22.297], [0.702, 3.927, 17.094], [7.584, 2.502, 18.606], [0.64, 7.83, 18.59], [2.362, 0.359, 22.721], [0.695, 6.415, 16.975], [4.246, 1.159, 17.092], [2.36, 9.425, 21.194], [5.866, 9.423, 21.192], [9.095, 4.765, 15.252], [4.113, 2.76, 20.715], [3.409, 7.918, 14.158], [5.865, 8.05, 22.662], [9.363, 8.05, 22.673], [7.624, 8.012, 20.71], [2.3, 1.418, 18.648], [2.361, 5.612, 22.722], [5.838, 9.148, 19.099], [4.113, 0.036, 20.906], [9.361, 4.17, 21.198], [7.613, 5.288, 20.902], [5.864, 0.358, 22.72], [2.359, 9.172, 18.979], [7.638, 7.73, 18.6], [4.113, 6.758, 22.294], [2.382, 5.194, 17.507], [0.605, 8.012, 20.71], [7.615, 2.762, 20.713], [9.387, 9.149, 19.044], [5.826, 6.668, 18.835], [9.32, 1.37, 18.686], [0.612, 0.039, 20.905], [2.36, 4.171, 21.2], [4.112, 5.285, 20.907], [0.581, 2.508, 18.502], [5.912, 3.922, 18.997], [5.864, 2.8, 22.668], [6.26, 4.856, 15.204], [7.615, 0.039, 20.902], [4.071, 6.384, 17.027], [7.627, 6.29, 17.144], [0.612, 2.761, 20.718], [2.359, 8.051, 22.662], [5.863, 5.61, 22.721], [7.615, 1.506, 22.296], [5.863, 4.172, 21.197], [5.809, 5.242, 17.394], [4.114, 8.01, 20.71], [5.903, 1.364, 18.969], [2.355, 6.624, 18.908], [5.827, -0.09, 17.536], [7.595, 3.788, 17.003], [9.336, 3.915, 18.964], [7.566, 9.163, 17.169], [7.614, 6.758, 22.293], [9.119, 0.363, 15.305], [9.359, 2.798, 22.672], [9.322, -0.147, 17.314], [2.474, -0.006, 17.166], [0.61, 6.759, 22.294], [2.355, 3.902, 19.077], [9.36, 5.606, 22.722], [9.363, 9.42, 21.196], [9.363, 0.355, 22.723], [0.61, 5.286, 20.906], [4.082, 7.802, 18.587], [4.178, 9.171, 17.104], [2.545, 0.226, 15.2], [9.468, 5.246, 17.326], [2.363, 2.801, 22.673], [0.612, 1.505, 22.3], [0.536, 3.788, 14.433], [0.016, 0.959, 15.175], [10.438, 0.534, 11.702], [4.074, 3.919, 17.148], [7.394, 1.179, 16.902], [1.601, 8.053, 15.332], [0.523, 1.208, 16.736], [4.968, 6.514, 14.525], [0.556, 9.182, 17.041], [7.846, 8.59, 10.483], [7.954, 1.341, 15.416], [9.441, 6.662, 18.808], [4.488, 3.66, 14.526]]}, "run_times": ["melt and quench of 2 cells with the learned potential PET-MAD, 64 runs (157 atoms): 2,013 to 5,368 s each on 4 vCPUs (AMD EPYC, Intel Xeon).", "r²SCAN relaxation, 124 runs (157 atoms): 107 to 749 s each on 16 vCPUs (AMD EPYC, Intel Xeon).", "HSE06 single point, 4 runs (157 atoms): 592 to 692 s each on 16 vCPUs (AMD EPYC)."]}